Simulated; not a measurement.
{"formula": "RuPt", "space_group": "Pmmn", "property": "optical response and colour of a metal", "method": {"name": "r²SCAN", "program": "dft", "known_error": "In our tests on 21 metals, its reflectance near 633 nm missed the measured one by 4 percentage points in the median, but by 19 to 28 in copper, TiN and AuAl₂, and in an earlier test by 38 in VN."}, "notes": ["The spectrum is that of independent particles, without local fields or spin–orbit coupling. The free electrons' damping isn't calculated, but taken as 0.1 eV. The transitions between bands are smeared by 0.1 eV, and their lifetimes, which would smooth peaks and dips, are left out.", "A reflectance is a flat surface's at normal incidence, and the colour is that of its mirror reflection in daylight. They and ε are means over polarisations. The film is free-standing and has that mean ε, and the sunlight is AM1.5G. The sphere is far smaller than the wavelength, and a value for a range is a mean over photon energy.", "The lowest plasmon is taken as the first energy at which ε₁ rises through zero with an ε₂ under 2, or under 5 if that zero is sharp."], "caution": "The crystal's structure or ground state is in some doubt; see the notes after the results.", "structure": {"origin_choice": 2, "cell": {"a": 2.722, "b": 3.83, "c": 5.517}, "sites": [["Ru", "2a", 0.25, 0.25, 0.1114], ["Pt", "2a", 0.25, 0.25, 0.6312]], "relaxed_in": "r²SCAN", "starting_structure": "a calculated one from the Alexandria database"}, "values": {"unscreened_plasma_energy_of_free_electrons_eV": 7.12, "least_unscreened_plasma_energy_over_polarisations_eV": 5.6, "polarisation_of_plasmon_and_onset": "along a", "lowest_plasmon_eV": null, "interband_onset_eV": null, "reflectance_percent": {"450 nm": 77, "550 nm": 78, "633 nm": 80, "650 nm": 80}, "permittivity_at_633_nm": {"ε1": -34, "ε2": 38}, "interband_ε2": {"0.5 eV": 120, "0.75 eV": 112, "1 eV": 136, "1.25 eV": 101, "1.5 eV": 67, "2 eV": 36, "3 eV": 17, "5 eV": 5.0}, "plasmonic_quality_−ε1/ε2_at_633_nm": 0.9, "colour_CIELAB": {"L*": 91, "a*": 1, "b*": 1, "C*": 1}, "sunlight_absorbed_by_an_opaque_piece_percent": 20, "daylight_through_a_10_nm_film_percent": 9, "width_of_hyperbolic_range_eV": 0.0, "absorption_of_a_small_sphere_in_water_um2_per_um3": {"400 to 700 nm": 6.2, "700 to 1350 nm": 1.3}, "mean_interband_ε2_from_800_to_2500_nm": 108}, "ground_state": {"method": "r²SCAN", "program": "dft", "energy_above_hull_meV_per_atom": 34, "magnetic_order": "none"}, "notes_on_the_results": {"notes": ["The free electrons' plasma energy is 7.12 eV (7.8 along a, 5.6 along b and 7.7 along c). The plasmon is given for light polarised along a, where the crystal conducts best. That polarisation's ε₁ first rises through zero at 10.57 eV, but with an ε₂ of 2.5 that is too damped to count as a plasmon. With such a loss a zero counts only if its width is under a fifth of its energy, and this one's width is 7.32 eV. That polarisation has no plasmon up to 24 eV.", "Up to 8 eV, the mean ε₂ of the transitions between bands has a local peak of 136 at 1.0 eV. For light polarised along a, the ε₂ of the transitions between bands is already over 1 at 0.3 eV, the lowest energy that is looked at, so no onset is given.", "At 633 nm, depending on the polarisation, it reflects 81% along a, 79% along b and 80% along c, a contrast of 2 points.", "The absorption of a small sphere of it in water has no strong, clear peak between 0.5 and 5 eV, but rises to 65 μm² per μm³ by 5 eV. The sphere's plasmon needs ε₁ near −3.5 and a small ε₂.", "From 0.54 eV to 0.98 eV, ε₁ is negative for one polarisation and positive for another. But to count as hyperbolic it has to be larger in size than ε₂ in both, and no such range is 0.05 eV wide. Within that stretch it comes nearest at 0.76 eV, where ε is −38 + 115i along a, 39 + 155i along b and −47 + 104i along c.", "The remaining notes are on the crystal's structure and ground state.", "The crystal lies 34 meV per atom above another structure of this formula, one from Alexandria in space group P4/nmm."]}, "run_times": {"this_property": ["r²SCAN single point with independent-particle optics (4 atoms, 1,008 k-points, 504-point k-mesh for the optics, 76 bands, k·p interpolation between the k-points): 78 s on 4 vCPUs (Intel Xeon)."]}}